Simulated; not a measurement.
{"series": "the vacancy at site 182 in a stack of Al₀.₂₅Ga₀.₇₅N on GaN(0001), and in stacks of the same bonding, by the barrier's share of Al", "what_changes": "the barrier's share of Al", "about": "These values are gathered from the members' own records, and the series may have further members that aren't given here. A pair of members is compared in the methods that have both. The methods disagree on it if two put it in opposite orders, each by more than any stated margin, and it's otherwise too close to tell if one is within that margin. Signs are counted likewise. A percentage is null where the mean size is within the margin. Agreement between methods doesn't show that they're right.", "quantities": [{"quantity": "the level +4/+3, in eV over the valence edge that each member names", "methods_and_checks": ["Plane-wave PAW DFT, with waves that fade out about a cutoff of 510 eV and end at 561, the one k-point (¼, ¼, ¼) and 0.01 eV of Gaussian smearing. The meta-GGA r²SCAN and the screened hybrid HSE06 each relaxed all the atoms, at a fixed lattice. Each cell is a periodic stack of 200 to 350 atoms or so, and a charge's images are corrected for in a model of layered dielectrics. Each charge has the lowest form that a search found near that site with the charge kept at the defect. Where a level lies outside the stack's gap, one of its charges is only metastable, and may lie several eV over a form that gives its carrier to the bands. A layer's band edges are calculated apart, in the same functional on a k-mesh, and lined up by the potential at its inner atoms. They are the bulk material's, and lack a thin layer's confinement, though a monolayer's are those of the lone sheet. A crystal's have r²SCAN's shift from spin–orbit coupling, which nothing else has, and a glass's lie in the tails of its bands. Against 10 measured levels of dangling bonds at Si and SiC under SiO₂, HSE06 was 0.58 eV off on average (28% of the gap). That failed our check, as it did no better between like cases than predicting no change. On Si its +1/0 levels were on average 0.31 eV too low (28%), and its 0/−1 levels 0.13 eV too high (12%). On SiC those of a C adatom over a second-layer C, which may not be the measured centre, were 2.01 eV too high (62%). Against 46 measured levels of main-group defects in bulk crystals, placed in the middle of such stacks' channels, HSE06 gave a value for 43, and was 0.13 eV off on average (7% of the gap). That missed our marks, but beat predicting no change between like cases. Against 24 measured levels of transition metals placed likewise, HSE06 was 0.18 eV off on average (13% of the gap). That passed our check. Against 7 measured valence offsets of heterojunctions, HSE06 was 0.12 eV off on average (23% of their size). That missed our marks, but beat predicting no change between like cases. HSE06's isotropic hyperfine couplings were a median of 22% from 9 measured ones. That missed our marks, but beat predicting no change between like cases."], "members": [{"member": "25%: a vacancy of Ga, 1.6 Å into the Al₀.₂₅Ga₀.₇₅N from interface 1, the Ga face, (0001), of GaN under Al₀.₂₅Ga₀.₇₅N (at Ga182, which was bonded to four N), from the valence edge of GaN", "note": "In HSE06's charge +4, +3 and +2 a neighbouring N has moved into the vacant site and left its own, which makes another defect. So a level between such a charge and another joins two different defects.", "HSE06": -0.01, "HISS": 0.43, "TASK": -0.56}, {"member": "50%: a vacancy of Al, 1.6 Å into the Al₀.₅Ga₀.₅N from interface 1, the Ga face, (0001), of GaN under Al₀.₅Ga₀.₅N (at Al182, which was bonded to four N), from the valence edge of GaN", "note": "In HSE06's charge +4, +3 and +2 a neighbouring N has moved into the vacant site and left its own, which makes another defect. So a level between such a charge and another joins two different defects. In HSE06 these atoms have left their sites in the clean stack, by up to 2.9 Å: in charge +2, N162. The energies and levels of such a charge include that rearrangement.", "HSE06": -0.03, "HISS": 0.42, "TASK": -0.58}], "agreement": {"margin": 0.05, "HISS against HSE06": {"on_each_member's_sign": {"agree": 0, "disagree": 0, "too_close_to_tell": 2}, "on_each_pair's_order": {"agree": 0, "disagree": 0, "too_close_to_tell": 1}, "mean_difference": 0.445, "mean_absolute_difference_as_percent_of_the_mean_size": null, "mean_absolute_difference_in_changes_between_members_as_percent_of_their_mean_size": null}, "TASK against HSE06": {"on_each_member's_sign": {"agree": 0, "disagree": 0, "too_close_to_tell": 2}, "on_each_pair's_order": {"agree": 0, "disagree": 0, "too_close_to_tell": 1}, "mean_difference": -0.55, "mean_absolute_difference_as_percent_of_the_mean_size": null, "mean_absolute_difference_in_changes_between_members_as_percent_of_their_mean_size": null}}}, {"quantity": "the level +3/+2, in eV over the valence edge that each member names", "methods_and_checks": ["Plane-wave PAW DFT, with waves that fade out about a cutoff of 510 eV and end at 561, the one k-point (¼, ¼, ¼) and 0.01 eV of Gaussian smearing. The meta-GGA r²SCAN and the screened hybrid HSE06 each relaxed all the atoms, at a fixed lattice. Each cell is a periodic stack of 200 to 350 atoms or so, and a charge's images are corrected for in a model of layered dielectrics. Each charge has the lowest form that a search found near that site with the charge kept at the defect. Where a level lies outside the stack's gap, one of its charges is only metastable, and may lie several eV over a form that gives its carrier to the bands. A layer's band edges are calculated apart, in the same functional on a k-mesh, and lined up by the potential at its inner atoms. They are the bulk material's, and lack a thin layer's confinement, though a monolayer's are those of the lone sheet. A crystal's have r²SCAN's shift from spin–orbit coupling, which nothing else has, and a glass's lie in the tails of its bands. Against 10 measured levels of dangling bonds at Si and SiC under SiO₂, HSE06 was 0.58 eV off on average (28% of the gap). That failed our check, as it did no better between like cases than predicting no change. On Si its +1/0 levels were on average 0.31 eV too low (28%), and its 0/−1 levels 0.13 eV too high (12%). On SiC those of a C adatom over a second-layer C, which may not be the measured centre, were 2.01 eV too high (62%). Against 46 measured levels of main-group defects in bulk crystals, placed in the middle of such stacks' channels, HSE06 gave a value for 43, and was 0.13 eV off on average (7% of the gap). That missed our marks, but beat predicting no change between like cases. Against 24 measured levels of transition metals placed likewise, HSE06 was 0.18 eV off on average (13% of the gap). That passed our check. Against 7 measured valence offsets of heterojunctions, HSE06 was 0.12 eV off on average (23% of their size). That missed our marks, but beat predicting no change between like cases. HSE06's isotropic hyperfine couplings were a median of 22% from 9 measured ones. That missed our marks, but beat predicting no change between like cases."], "members": [{"member": "25%: a vacancy of Ga, 1.6 Å into the Al₀.₂₅Ga₀.₇₅N from interface 1, the Ga face, (0001), of GaN under Al₀.₂₅Ga₀.₇₅N (at Ga182, which was bonded to four N), from the valence edge of GaN", "note": "In HSE06 these two charges are never the lowest together. In HSE06's charge +4, +3 and +2 a neighbouring N has moved into the vacant site and left its own, which makes another defect. So a level between such a charge and another joins two different defects.", "HSE06": 1.0, "HISS": 1.34, "TASK": 0.47, "r²SCAN": 0.39}, {"member": "50%: a vacancy of Al, 1.6 Å into the Al₀.₅Ga₀.₅N from interface 1, the Ga face, (0001), of GaN under Al₀.₅Ga₀.₅N (at Al182, which was bonded to four N), from the valence edge of GaN", "note": "In HSE06 these two charges are never the lowest together. In HSE06's charge +4, +3 and +2 a neighbouring N has moved into the vacant site and left its own, which makes another defect. So a level between such a charge and another joins two different defects. In HSE06 these atoms have left their sites in the clean stack, by up to 2.9 Å: in charge +2, N162. The energies and levels of such a charge include that rearrangement.", "HSE06": 1.03, "HISS": 1.37, "TASK": 0.5, "r²SCAN": 0.41}], "agreement": {"margin": 0.05, "HISS against HSE06": {"on_each_member's_sign": {"agree": 2, "disagree": 0}, "on_each_pair's_order": {"agree": 0, "disagree": 0, "too_close_to_tell": 1}, "mean_difference": 0.34, "mean_absolute_difference_as_percent_of_the_mean_size": 33.5, "mean_absolute_difference_in_changes_between_members_as_percent_of_their_mean_size": null}, "TASK against HSE06": {"on_each_member's_sign": {"agree": 2, "disagree": 0}, "on_each_pair's_order": {"agree": 0, "disagree": 0, "too_close_to_tell": 1}, "mean_difference": -0.53, "mean_absolute_difference_as_percent_of_the_mean_size": 52.2, "mean_absolute_difference_in_changes_between_members_as_percent_of_their_mean_size": null}, "r²SCAN against HSE06": {"on_each_member's_sign": {"agree": 2, "disagree": 0}, "on_each_pair's_order": {"agree": 0, "disagree": 0, "too_close_to_tell": 1}, "mean_difference": -0.615, "mean_absolute_difference_as_percent_of_the_mean_size": 60.6, "mean_absolute_difference_in_changes_between_members_as_percent_of_their_mean_size": null}}}, {"quantity": "the level +3/0, in eV over the valence edge that each member names", "methods_and_checks": ["Plane-wave PAW DFT, with waves that fade out about a cutoff of 510 eV and end at 561, the one k-point (¼, ¼, ¼) and 0.01 eV of Gaussian smearing. The meta-GGA r²SCAN and the screened hybrid HSE06 each relaxed all the atoms, at a fixed lattice. Each cell is a periodic stack of 200 to 350 atoms or so, and a charge's images are corrected for in a model of layered dielectrics. Each charge has the lowest form that a search found near that site with the charge kept at the defect. Where a level lies outside the stack's gap, one of its charges is only metastable, and may lie several eV over a form that gives its carrier to the bands. A layer's band edges are calculated apart, in the same functional on a k-mesh, and lined up by the potential at its inner atoms. They are the bulk material's, and lack a thin layer's confinement, though a monolayer's are those of the lone sheet. A crystal's have r²SCAN's shift from spin–orbit coupling, which nothing else has, and a glass's lie in the tails of its bands. Against 10 measured levels of dangling bonds at Si and SiC under SiO₂, HSE06 was 0.58 eV off on average (28% of the gap). That failed our check, as it did no better between like cases than predicting no change. On Si its +1/0 levels were on average 0.31 eV too low (28%), and its 0/−1 levels 0.13 eV too high (12%). On SiC those of a C adatom over a second-layer C, which may not be the measured centre, were 2.01 eV too high (62%). Against 46 measured levels of main-group defects in bulk crystals, placed in the middle of such stacks' channels, HSE06 gave a value for 43, and was 0.13 eV off on average (7% of the gap). That missed our marks, but beat predicting no change between like cases. Against 24 measured levels of transition metals placed likewise, HSE06 was 0.18 eV off on average (13% of the gap). That passed our check. Against 7 measured valence offsets of heterojunctions, HSE06 was 0.12 eV off on average (23% of their size). That missed our marks, but beat predicting no change between like cases. HSE06's isotropic hyperfine couplings were a median of 22% from 9 measured ones. That missed our marks, but beat predicting no change between like cases."], "members": [{"member": "25%: a vacancy of Ga, 1.6 Å into the Al₀.₂₅Ga₀.₇₅N from interface 1, the Ga face, (0001), of GaN under Al₀.₂₅Ga₀.₇₅N (at Ga182, which was bonded to four N), from the valence edge of GaN", "note": "In HSE06's charge +4, +3 and +2 a neighbouring N has moved into the vacant site and left its own, which makes another defect. So a level between such a charge and another joins two different defects.", "HSE06": 0.85, "HISS": 1.11, "TASK": 0.12, "r²SCAN": 0.1}, {"member": "50%: a vacancy of Al, 1.6 Å into the Al₀.₅Ga₀.₅N from interface 1, the Ga face, (0001), of GaN under Al₀.₅Ga₀.₅N (at Al182, which was bonded to four N), from the valence edge of GaN", "note": "In HSE06's charge +4, +3 and +2 a neighbouring N has moved into the vacant site and left its own, which makes another defect. So a level between such a charge and another joins two different defects. In HSE06 these atoms have left their sites in the clean stack, by up to 2.9 Å: in charge +2, N162. The energies and levels of such a charge include that rearrangement.", "HSE06": 0.87, "HISS": 1.13, "TASK": 0.15, "r²SCAN": 0.11}], "agreement": {"margin": 0.05, "HISS against HSE06": {"on_each_member's_sign": {"agree": 2, "disagree": 0}, "on_each_pair's_order": {"agree": 0, "disagree": 0, "too_close_to_tell": 1}, "mean_difference": 0.26, "mean_absolute_difference_as_percent_of_the_mean_size": 30.2, "mean_absolute_difference_in_changes_between_members_as_percent_of_their_mean_size": null}, "TASK against HSE06": {"on_each_member's_sign": {"agree": 2, "disagree": 0}, "on_each_pair's_order": {"agree": 0, "disagree": 0, "too_close_to_tell": 1}, "mean_difference": -0.725, "mean_absolute_difference_as_percent_of_the_mean_size": 84.3, "mean_absolute_difference_in_changes_between_members_as_percent_of_their_mean_size": null}, "r²SCAN against HSE06": {"on_each_member's_sign": {"agree": 2, "disagree": 0}, "on_each_pair's_order": {"agree": 0, "disagree": 0, "too_close_to_tell": 1}, "mean_difference": -0.755, "mean_absolute_difference_as_percent_of_the_mean_size": 87.8, "mean_absolute_difference_in_changes_between_members_as_percent_of_their_mean_size": null}}}, {"quantity": "the level +2/+1, in eV over the valence edge that each member names", "methods_and_checks": ["Plane-wave PAW DFT, with waves that fade out about a cutoff of 510 eV and end at 561, the one k-point (¼, ¼, ¼) and 0.01 eV of Gaussian smearing. The meta-GGA r²SCAN and the screened hybrid HSE06 each relaxed all the atoms, at a fixed lattice. Each cell is a periodic stack of 200 to 350 atoms or so, and a charge's images are corrected for in a model of layered dielectrics. Each charge has the lowest form that a search found near that site with the charge kept at the defect. Where a level lies outside the stack's gap, one of its charges is only metastable, and may lie several eV over a form that gives its carrier to the bands. A layer's band edges are calculated apart, in the same functional on a k-mesh, and lined up by the potential at its inner atoms. They are the bulk material's, and lack a thin layer's confinement, though a monolayer's are those of the lone sheet. A crystal's have r²SCAN's shift from spin–orbit coupling, which nothing else has, and a glass's lie in the tails of its bands. Against 10 measured levels of dangling bonds at Si and SiC under SiO₂, HSE06 was 0.58 eV off on average (28% of the gap). That failed our check, as it did no better between like cases than predicting no change. On Si its +1/0 levels were on average 0.31 eV too low (28%), and its 0/−1 levels 0.13 eV too high (12%). On SiC those of a C adatom over a second-layer C, which may not be the measured centre, were 2.01 eV too high (62%). Against 46 measured levels of main-group defects in bulk crystals, placed in the middle of such stacks' channels, HSE06 gave a value for 43, and was 0.13 eV off on average (7% of the gap). That missed our marks, but beat predicting no change between like cases. Against 24 measured levels of transition metals placed likewise, HSE06 was 0.18 eV off on average (13% of the gap). That passed our check. Against 7 measured valence offsets of heterojunctions, HSE06 was 0.12 eV off on average (23% of their size). That missed our marks, but beat predicting no change between like cases. HSE06's isotropic hyperfine couplings were a median of 22% from 9 measured ones. That missed our marks, but beat predicting no change between like cases."], "members": [{"member": "25%: a vacancy of Ga, 1.6 Å into the Al₀.₂₅Ga₀.₇₅N from interface 1, the Ga face, (0001), of GaN under Al₀.₂₅Ga₀.₇₅N (at Ga182, which was bonded to four N), from the valence edge of GaN", "note": "In HSE06 these two charges are never the lowest together. In HSE06's charge +4, +3 and +2 a neighbouring N has moved into the vacant site and left its own, which makes another defect. So a level between such a charge and another joins two different defects.", "HSE06": 0.86, "HISS": 0.56, "TASK": -0.11, "r²SCAN": -0.1}, {"member": "50%: a vacancy of Al, 1.6 Å into the Al₀.₅Ga₀.₅N from interface 1, the Ga face, (0001), of GaN under Al₀.₅Ga₀.₅N (at Al182, which was bonded to four N), from the valence edge of GaN", "note": "In HSE06 these two charges are never the lowest together. In HSE06's charge +4, +3 and +2 a neighbouring N has moved into the vacant site and left its own, which makes another defect. So a level between such a charge and another joins two different defects. In HSE06 these atoms have left their sites in the clean stack, by up to 2.9 Å: in charge +2, N162. The energies and levels of such a charge include that rearrangement.", "HSE06": 0.89, "HISS": 0.61, "TASK": -0.08, "r²SCAN": -0.08}], "agreement": {"margin": 0.05, "HISS against HSE06": {"on_each_member's_sign": {"agree": 2, "disagree": 0}, "on_each_pair's_order": {"agree": 0, "disagree": 0, "too_close_to_tell": 1}, "mean_difference": -0.29, "mean_absolute_difference_as_percent_of_the_mean_size": 33.1, "mean_absolute_difference_in_changes_between_members_as_percent_of_their_mean_size": null}, "TASK against HSE06": {"on_each_member's_sign": {"agree": 0, "disagree": 2}, "on_each_pair's_order": {"agree": 0, "disagree": 0, "too_close_to_tell": 1}, "mean_difference": -0.97, "mean_absolute_difference_as_percent_of_the_mean_size": 110.9, "mean_absolute_difference_in_changes_between_members_as_percent_of_their_mean_size": null}, "r²SCAN against HSE06": {"on_each_member's_sign": {"agree": 0, "disagree": 2}, "on_each_pair's_order": {"agree": 0, "disagree": 0, "too_close_to_tell": 1}, "mean_difference": -0.965, "mean_absolute_difference_as_percent_of_the_mean_size": 110.3, "mean_absolute_difference_in_changes_between_members_as_percent_of_their_mean_size": null}}}, {"quantity": "the level +1/0, in eV over the valence edge that each member names", "methods_and_checks": ["Plane-wave PAW DFT, with waves that fade out about a cutoff of 510 eV and end at 561, the one k-point (¼, ¼, ¼) and 0.01 eV of Gaussian smearing. The meta-GGA r²SCAN and the screened hybrid HSE06 each relaxed all the atoms, at a fixed lattice. Each cell is a periodic stack of 200 to 350 atoms or so, and a charge's images are corrected for in a model of layered dielectrics. Each charge has the lowest form that a search found near that site with the charge kept at the defect. Where a level lies outside the stack's gap, one of its charges is only metastable, and may lie several eV over a form that gives its carrier to the bands. A layer's band edges are calculated apart, in the same functional on a k-mesh, and lined up by the potential at its inner atoms. They are the bulk material's, and lack a thin layer's confinement, though a monolayer's are those of the lone sheet. A crystal's have r²SCAN's shift from spin–orbit coupling, which nothing else has, and a glass's lie in the tails of its bands. Against 10 measured levels of dangling bonds at Si and SiC under SiO₂, HSE06 was 0.58 eV off on average (28% of the gap). That failed our check, as it did no better between like cases than predicting no change. On Si its +1/0 levels were on average 0.31 eV too low (28%), and its 0/−1 levels 0.13 eV too high (12%). On SiC those of a C adatom over a second-layer C, which may not be the measured centre, were 2.01 eV too high (62%). Against 46 measured levels of main-group defects in bulk crystals, placed in the middle of such stacks' channels, HSE06 gave a value for 43, and was 0.13 eV off on average (7% of the gap). That missed our marks, but beat predicting no change between like cases. Against 24 measured levels of transition metals placed likewise, HSE06 was 0.18 eV off on average (13% of the gap). That passed our check. Against 7 measured valence offsets of heterojunctions, HSE06 was 0.12 eV off on average (23% of their size). That missed our marks, but beat predicting no change between like cases. HSE06's isotropic hyperfine couplings were a median of 22% from 9 measured ones. That missed our marks, but beat predicting no change between like cases."], "members": [{"member": "25%: a vacancy of Ga, 1.6 Å into the Al₀.₂₅Ga₀.₇₅N from interface 1, the Ga face, (0001), of GaN under Al₀.₂₅Ga₀.₇₅N (at Ga182, which was bonded to four N), from the valence edge of GaN", "note": "In HSE06 these two charges are never the lowest together. In HSE06's charge +4, +3 and +2 a neighbouring N has moved into the vacant site and left its own, which makes another defect. So a level between such a charge and another joins two different defects.", "HSE06": 0.68, "HISS": 1.42, "TASK": 0.01, "r²SCAN": 0.01}, {"member": "50%: a vacancy of Al, 1.6 Å into the Al₀.₅Ga₀.₅N from interface 1, the Ga face, (0001), of GaN under Al₀.₅Ga₀.₅N (at Al182, which was bonded to four N), from the valence edge of GaN", "note": "In HSE06 these two charges are never the lowest together. In HSE06's charge +4, +3 and +2 a neighbouring N has moved into the vacant site and left its own, which makes another defect. So a level between such a charge and another joins two different defects. In HSE06 these atoms have left their sites in the clean stack, by up to 2.9 Å: in charge +2, N162. The energies and levels of such a charge include that rearrangement.", "HSE06": 0.68, "HISS": 1.42, "TASK": 0.01, "r²SCAN": 0.01}], "agreement": {"margin": 0.05, "HISS against HSE06": {"on_each_member's_sign": {"agree": 2, "disagree": 0}, "on_each_pair's_order": {"agree": 0, "disagree": 0, "too_close_to_tell": 1}, "mean_difference": 0.74, "mean_absolute_difference_as_percent_of_the_mean_size": 108.8, "mean_absolute_difference_in_changes_between_members_as_percent_of_their_mean_size": null}, "TASK against HSE06": {"on_each_member's_sign": {"agree": 0, "disagree": 0, "too_close_to_tell": 2}, "on_each_pair's_order": {"agree": 0, "disagree": 0, "too_close_to_tell": 1}, "mean_difference": -0.67, "mean_absolute_difference_as_percent_of_the_mean_size": 98.5, "mean_absolute_difference_in_changes_between_members_as_percent_of_their_mean_size": null}, "r²SCAN against HSE06": {"on_each_member's_sign": {"agree": 0, "disagree": 0, "too_close_to_tell": 2}, "on_each_pair's_order": {"agree": 0, "disagree": 0, "too_close_to_tell": 1}, "mean_difference": -0.67, "mean_absolute_difference_as_percent_of_the_mean_size": 98.5, "mean_absolute_difference_in_changes_between_members_as_percent_of_their_mean_size": null}}}, {"quantity": "the level 0/−1, in eV over the valence edge that each member names", "methods_and_checks": ["Plane-wave PAW DFT, with waves that fade out about a cutoff of 510 eV and end at 561, the one k-point (¼, ¼, ¼) and 0.01 eV of Gaussian smearing. The meta-GGA r²SCAN and the screened hybrid HSE06 each relaxed all the atoms, at a fixed lattice. Each cell is a periodic stack of 200 to 350 atoms or so, and a charge's images are corrected for in a model of layered dielectrics. Each charge has the lowest form that a search found near that site with the charge kept at the defect. Where a level lies outside the stack's gap, one of its charges is only metastable, and may lie several eV over a form that gives its carrier to the bands. A layer's band edges are calculated apart, in the same functional on a k-mesh, and lined up by the potential at its inner atoms. They are the bulk material's, and lack a thin layer's confinement, though a monolayer's are those of the lone sheet. A crystal's have r²SCAN's shift from spin–orbit coupling, which nothing else has, and a glass's lie in the tails of its bands. Against 10 measured levels of dangling bonds at Si and SiC under SiO₂, HSE06 was 0.58 eV off on average (28% of the gap). That failed our check, as it did no better between like cases than predicting no change. On Si its +1/0 levels were on average 0.31 eV too low (28%), and its 0/−1 levels 0.13 eV too high (12%). On SiC those of a C adatom over a second-layer C, which may not be the measured centre, were 2.01 eV too high (62%). Against 46 measured levels of main-group defects in bulk crystals, placed in the middle of such stacks' channels, HSE06 gave a value for 43, and was 0.13 eV off on average (7% of the gap). That missed our marks, but beat predicting no change between like cases. Against 24 measured levels of transition metals placed likewise, HSE06 was 0.18 eV off on average (13% of the gap). That passed our check. Against 7 measured valence offsets of heterojunctions, HSE06 was 0.12 eV off on average (23% of their size). That missed our marks, but beat predicting no change between like cases. HSE06's isotropic hyperfine couplings were a median of 22% from 9 measured ones. That missed our marks, but beat predicting no change between like cases."], "members": [{"member": "25%: a vacancy of Ga, 1.6 Å into the Al₀.₂₅Ga₀.₇₅N from interface 1, the Ga face, (0001), of GaN under Al₀.₂₅Ga₀.₇₅N (at Ga182, which was bonded to four N), from the valence edge of GaN", "note": "In HSE06's charge +4, +3 and +2 a neighbouring N has moved into the vacant site and left its own, which makes another defect. So a level between such a charge and another joins two different defects.", "HSE06": 1.38, "HISS": 1.66, "TASK": 0.87, "r²SCAN": 0.92}, {"member": "50%: a vacancy of Al, 1.6 Å into the Al₀.₅Ga₀.₅N from interface 1, the Ga face, (0001), of GaN under Al₀.₅Ga₀.₅N (at Al182, which was bonded to four N), from the valence edge of GaN", "note": "In HSE06's charge +4, +3 and +2 a neighbouring N has moved into the vacant site and left its own, which makes another defect. So a level between such a charge and another joins two different defects. In HSE06 these atoms have left their sites in the clean stack, by up to 2.9 Å: in charge +2, N162. The energies and levels of such a charge include that rearrangement.", "HSE06": 1.36, "HISS": 1.66, "TASK": 0.85, "r²SCAN": 0.9}], "agreement": {"margin": 0.05, "HISS against HSE06": {"on_each_member's_sign": {"agree": 2, "disagree": 0}, "on_each_pair's_order": {"agree": 0, "disagree": 0, "too_close_to_tell": 1}, "mean_difference": 0.29, "mean_absolute_difference_as_percent_of_the_mean_size": 21.2, "mean_absolute_difference_in_changes_between_members_as_percent_of_their_mean_size": null}, "TASK against HSE06": {"on_each_member's_sign": {"agree": 2, "disagree": 0}, "on_each_pair's_order": {"agree": 0, "disagree": 0, "too_close_to_tell": 1}, "mean_difference": -0.51, "mean_absolute_difference_as_percent_of_the_mean_size": 37.2, "mean_absolute_difference_in_changes_between_members_as_percent_of_their_mean_size": null}, "r²SCAN against HSE06": {"on_each_member's_sign": {"agree": 2, "disagree": 0}, "on_each_pair's_order": {"agree": 0, "disagree": 0, "too_close_to_tell": 1}, "mean_difference": -0.46, "mean_absolute_difference_as_percent_of_the_mean_size": 33.6, "mean_absolute_difference_in_changes_between_members_as_percent_of_their_mean_size": null}}}, {"quantity": "the level −1/−2, in eV over the valence edge that each member names", "methods_and_checks": ["Plane-wave PAW DFT, with waves that fade out about a cutoff of 510 eV and end at 561, the one k-point (¼, ¼, ¼) and 0.01 eV of Gaussian smearing. The meta-GGA r²SCAN and the screened hybrid HSE06 each relaxed all the atoms, at a fixed lattice. Each cell is a periodic stack of 200 to 350 atoms or so, and a charge's images are corrected for in a model of layered dielectrics. Each charge has the lowest form that a search found near that site with the charge kept at the defect. Where a level lies outside the stack's gap, one of its charges is only metastable, and may lie several eV over a form that gives its carrier to the bands. A layer's band edges are calculated apart, in the same functional on a k-mesh, and lined up by the potential at its inner atoms. They are the bulk material's, and lack a thin layer's confinement, though a monolayer's are those of the lone sheet. A crystal's have r²SCAN's shift from spin–orbit coupling, which nothing else has, and a glass's lie in the tails of its bands. Against 10 measured levels of dangling bonds at Si and SiC under SiO₂, HSE06 was 0.58 eV off on average (28% of the gap). That failed our check, as it did no better between like cases than predicting no change. On Si its +1/0 levels were on average 0.31 eV too low (28%), and its 0/−1 levels 0.13 eV too high (12%). On SiC those of a C adatom over a second-layer C, which may not be the measured centre, were 2.01 eV too high (62%). Against 46 measured levels of main-group defects in bulk crystals, placed in the middle of such stacks' channels, HSE06 gave a value for 43, and was 0.13 eV off on average (7% of the gap). That missed our marks, but beat predicting no change between like cases. Against 24 measured levels of transition metals placed likewise, HSE06 was 0.18 eV off on average (13% of the gap). That passed our check. Against 7 measured valence offsets of heterojunctions, HSE06 was 0.12 eV off on average (23% of their size). That missed our marks, but beat predicting no change between like cases. HSE06's isotropic hyperfine couplings were a median of 22% from 9 measured ones. That missed our marks, but beat predicting no change between like cases."], "members": [{"member": "25%: a vacancy of Ga, 1.6 Å into the Al₀.₂₅Ga₀.₇₅N from interface 1, the Ga face, (0001), of GaN under Al₀.₂₅Ga₀.₇₅N (at Ga182, which was bonded to four N), from the valence edge of GaN", "note": "In HSE06's charge +4, +3 and +2 a neighbouring N has moved into the vacant site and left its own, which makes another defect. So a level between such a charge and another joins two different defects.", "HSE06": 1.73, "HISS": 2.17, "TASK": 1.24, "r²SCAN": 1.28}, {"member": "50%: a vacancy of Al, 1.6 Å into the Al₀.₅Ga₀.₅N from interface 1, the Ga face, (0001), of GaN under Al₀.₅Ga₀.₅N (at Al182, which was bonded to four N), from the valence edge of GaN", "note": "In HSE06's charge +4, +3 and +2 a neighbouring N has moved into the vacant site and left its own, which makes another defect. So a level between such a charge and another joins two different defects. In HSE06 these atoms have left their sites in the clean stack, by up to 2.9 Å: in charge +2, N162. The energies and levels of such a charge include that rearrangement.", "HSE06": 1.75, "HISS": 2.18, "TASK": 1.28, "r²SCAN": 1.31}], "agreement": {"margin": 0.05, "HISS against HSE06": {"on_each_member's_sign": {"agree": 2, "disagree": 0}, "on_each_pair's_order": {"agree": 0, "disagree": 0, "too_close_to_tell": 1}, "mean_difference": 0.435, "mean_absolute_difference_as_percent_of_the_mean_size": 25.0, "mean_absolute_difference_in_changes_between_members_as_percent_of_their_mean_size": null}, "TASK against HSE06": {"on_each_member's_sign": {"agree": 2, "disagree": 0}, "on_each_pair's_order": {"agree": 0, "disagree": 0, "too_close_to_tell": 1}, "mean_difference": -0.48, "mean_absolute_difference_as_percent_of_the_mean_size": 27.6, "mean_absolute_difference_in_changes_between_members_as_percent_of_their_mean_size": null}, "r²SCAN against HSE06": {"on_each_member's_sign": {"agree": 2, "disagree": 0}, "on_each_pair's_order": {"agree": 0, "disagree": 0, "too_close_to_tell": 1}, "mean_difference": -0.445, "mean_absolute_difference_as_percent_of_the_mean_size": 25.6, "mean_absolute_difference_in_changes_between_members_as_percent_of_their_mean_size": null}}}, {"quantity": "the level −2/−3, in eV over the valence edge that each member names", "methods_and_checks": ["Plane-wave PAW DFT, with waves that fade out about a cutoff of 510 eV and end at 561, the one k-point (¼, ¼, ¼) and 0.01 eV of Gaussian smearing. The meta-GGA r²SCAN and the screened hybrid HSE06 each relaxed all the atoms, at a fixed lattice. Each cell is a periodic stack of 200 to 350 atoms or so, and a charge's images are corrected for in a model of layered dielectrics. Each charge has the lowest form that a search found near that site with the charge kept at the defect. Where a level lies outside the stack's gap, one of its charges is only metastable, and may lie several eV over a form that gives its carrier to the bands. A layer's band edges are calculated apart, in the same functional on a k-mesh, and lined up by the potential at its inner atoms. They are the bulk material's, and lack a thin layer's confinement, though a monolayer's are those of the lone sheet. A crystal's have r²SCAN's shift from spin–orbit coupling, which nothing else has, and a glass's lie in the tails of its bands. Against 10 measured levels of dangling bonds at Si and SiC under SiO₂, HSE06 was 0.58 eV off on average (28% of the gap). That failed our check, as it did no better between like cases than predicting no change. On Si its +1/0 levels were on average 0.31 eV too low (28%), and its 0/−1 levels 0.13 eV too high (12%). On SiC those of a C adatom over a second-layer C, which may not be the measured centre, were 2.01 eV too high (62%). Against 46 measured levels of main-group defects in bulk crystals, placed in the middle of such stacks' channels, HSE06 gave a value for 43, and was 0.13 eV off on average (7% of the gap). That missed our marks, but beat predicting no change between like cases. Against 24 measured levels of transition metals placed likewise, HSE06 was 0.18 eV off on average (13% of the gap). That passed our check. Against 7 measured valence offsets of heterojunctions, HSE06 was 0.12 eV off on average (23% of their size). That missed our marks, but beat predicting no change between like cases. HSE06's isotropic hyperfine couplings were a median of 22% from 9 measured ones. That missed our marks, but beat predicting no change between like cases."], "members": [{"member": "25%: a vacancy of Ga, 1.6 Å into the Al₀.₂₅Ga₀.₇₅N from interface 1, the Ga face, (0001), of GaN under Al₀.₂₅Ga₀.₇₅N (at Ga182, which was bonded to four N), from the valence edge of GaN", "note": "In HSE06's charge +4, +3 and +2 a neighbouring N has moved into the vacant site and left its own, which makes another defect. So a level between such a charge and another joins two different defects.", "HSE06": 2.23, "HISS": 2.72, "TASK": 1.73, "r²SCAN": 1.74}, {"member": "50%: a vacancy of Al, 1.6 Å into the Al₀.₅Ga₀.₅N from interface 1, the Ga face, (0001), of GaN under Al₀.₅Ga₀.₅N (at Al182, which was bonded to four N), from the valence edge of GaN", "note": "In HSE06's charge +4, +3 and +2 a neighbouring N has moved into the vacant site and left its own, which makes another defect. So a level between such a charge and another joins two different defects. In HSE06 these atoms have left their sites in the clean stack, by up to 2.9 Å: in charge +2, N162. The energies and levels of such a charge include that rearrangement.", "HSE06": 2.12, "HISS": 2.62, "TASK": 1.66, "r²SCAN": 1.64}], "agreement": {"margin": 0.05, "HISS against HSE06": {"on_each_member's_sign": {"agree": 2, "disagree": 0}, "on_each_pair's_order": {"agree": 1, "disagree": 0}, "mean_difference": 0.495, "mean_absolute_difference_as_percent_of_the_mean_size": 22.8, "mean_absolute_difference_in_changes_between_members_as_percent_of_their_mean_size": 9.1}, "TASK against HSE06": {"on_each_member's_sign": {"agree": 2, "disagree": 0}, "on_each_pair's_order": {"agree": 1, "disagree": 0}, "mean_difference": -0.48, "mean_absolute_difference_as_percent_of_the_mean_size": 22.1, "mean_absolute_difference_in_changes_between_members_as_percent_of_their_mean_size": 36.4}, "r²SCAN against HSE06": {"on_each_member's_sign": {"agree": 2, "disagree": 0}, "on_each_pair's_order": {"agree": 1, "disagree": 0}, "mean_difference": -0.485, "mean_absolute_difference_as_percent_of_the_mean_size": 22.3, "mean_absolute_difference_in_changes_between_members_as_percent_of_their_mean_size": 9.1}}}, {"quantity": "the formation energy of charge +4, in eV, with atoms exchanged with their elements and the Fermi level at the valence edge that each member names", "methods_and_checks": ["Plane-wave PAW DFT, with waves that fade out about a cutoff of 510 eV and end at 561, the one k-point (¼, ¼, ¼) and 0.01 eV of Gaussian smearing. The meta-GGA r²SCAN and the screened hybrid HSE06 each relaxed all the atoms, at a fixed lattice. Each cell is a periodic stack of 200 to 350 atoms or so, and a charge's images are corrected for in a model of layered dielectrics. Each charge has the lowest form that a search found near that site with the charge kept at the defect. Where a level lies outside the stack's gap, one of its charges is only metastable, and may lie several eV over a form that gives its carrier to the bands. A layer's band edges are calculated apart, in the same functional on a k-mesh, and lined up by the potential at its inner atoms. They are the bulk material's, and lack a thin layer's confinement, though a monolayer's are those of the lone sheet. A crystal's have r²SCAN's shift from spin–orbit coupling, which nothing else has, and a glass's lie in the tails of its bands. Against 10 measured levels of dangling bonds at Si and SiC under SiO₂, HSE06 was 0.58 eV off on average (28% of the gap). That failed our check, as it did no better between like cases than predicting no change. On Si its +1/0 levels were on average 0.31 eV too low (28%), and its 0/−1 levels 0.13 eV too high (12%). On SiC those of a C adatom over a second-layer C, which may not be the measured centre, were 2.01 eV too high (62%). Against 46 measured levels of main-group defects in bulk crystals, placed in the middle of such stacks' channels, HSE06 gave a value for 43, and was 0.13 eV off on average (7% of the gap). That missed our marks, but beat predicting no change between like cases. Against 24 measured levels of transition metals placed likewise, HSE06 was 0.18 eV off on average (13% of the gap). That passed our check. Against 7 measured valence offsets of heterojunctions, HSE06 was 0.12 eV off on average (23% of their size). That missed our marks, but beat predicting no change between like cases. HSE06's isotropic hyperfine couplings were a median of 22% from 9 measured ones. That missed our marks, but beat predicting no change between like cases."], "members": [{"member": "25%: a vacancy of Ga, 1.6 Å into the Al₀.₂₅Ga₀.₇₅N from interface 1, the Ga face, (0001), of GaN under Al₀.₂₅Ga₀.₇₅N (at Ga182, which was bonded to four N), from the valence edge of GaN", "note": "In HSE06's charge +4, +3 and +2 a neighbouring N has moved into the vacant site and left its own, which makes another defect. So a level between such a charge and another joins two different defects.", "HSE06": 5.29, "HISS": 4.35}, {"member": "50%: a vacancy of Al, 1.6 Å into the Al₀.₅Ga₀.₅N from interface 1, the Ga face, (0001), of GaN under Al₀.₅Ga₀.₅N (at Al182, which was bonded to four N), from the valence edge of GaN", "note": "In HSE06's charge +4, +3 and +2 a neighbouring N has moved into the vacant site and left its own, which makes another defect. So a level between such a charge and another joins two different defects. In HSE06 these atoms have left their sites in the clean stack, by up to 2.9 Å: in charge +2, N162. The energies and levels of such a charge include that rearrangement.", "HSE06": 7.06, "HISS": 6.16}], "agreement": {"margin": 0.05, "HISS against HSE06": {"on_each_member's_sign": {"agree": 2, "disagree": 0}, "on_each_pair's_order": {"agree": 1, "disagree": 0}, "mean_difference": -0.92, "mean_absolute_difference_as_percent_of_the_mean_size": 14.9, "mean_absolute_difference_in_changes_between_members_as_percent_of_their_mean_size": 2.3}}}, {"quantity": "the formation energy of charge +3, in eV, with atoms exchanged with their elements and the Fermi level at the valence edge that each member names", "methods_and_checks": ["Plane-wave PAW DFT, with waves that fade out about a cutoff of 510 eV and end at 561, the one k-point (¼, ¼, ¼) and 0.01 eV of Gaussian smearing. The meta-GGA r²SCAN and the screened hybrid HSE06 each relaxed all the atoms, at a fixed lattice. Each cell is a periodic stack of 200 to 350 atoms or so, and a charge's images are corrected for in a model of layered dielectrics. Each charge has the lowest form that a search found near that site with the charge kept at the defect. Where a level lies outside the stack's gap, one of its charges is only metastable, and may lie several eV over a form that gives its carrier to the bands. A layer's band edges are calculated apart, in the same functional on a k-mesh, and lined up by the potential at its inner atoms. They are the bulk material's, and lack a thin layer's confinement, though a monolayer's are those of the lone sheet. A crystal's have r²SCAN's shift from spin–orbit coupling, which nothing else has, and a glass's lie in the tails of its bands. Against 10 measured levels of dangling bonds at Si and SiC under SiO₂, HSE06 was 0.58 eV off on average (28% of the gap). That failed our check, as it did no better between like cases than predicting no change. On Si its +1/0 levels were on average 0.31 eV too low (28%), and its 0/−1 levels 0.13 eV too high (12%). On SiC those of a C adatom over a second-layer C, which may not be the measured centre, were 2.01 eV too high (62%). Against 46 measured levels of main-group defects in bulk crystals, placed in the middle of such stacks' channels, HSE06 gave a value for 43, and was 0.13 eV off on average (7% of the gap). That missed our marks, but beat predicting no change between like cases. Against 24 measured levels of transition metals placed likewise, HSE06 was 0.18 eV off on average (13% of the gap). That passed our check. Against 7 measured valence offsets of heterojunctions, HSE06 was 0.12 eV off on average (23% of their size). That missed our marks, but beat predicting no change between like cases. HSE06's isotropic hyperfine couplings were a median of 22% from 9 measured ones. That missed our marks, but beat predicting no change between like cases."], "members": [{"member": "25%: a vacancy of Ga, 1.6 Å into the Al₀.₂₅Ga₀.₇₅N from interface 1, the Ga face, (0001), of GaN under Al₀.₂₅Ga₀.₇₅N (at Ga182, which was bonded to four N), from the valence edge of GaN", "note": "In HSE06's charge +4, +3 and +2 a neighbouring N has moved into the vacant site and left its own, which makes another defect. So a level between such a charge and another joins two different defects.", "HSE06": 5.28, "HISS": 4.78, "r²SCAN": 7.11}, {"member": "50%: a vacancy of Al, 1.6 Å into the Al₀.₅Ga₀.₅N from interface 1, the Ga face, (0001), of GaN under Al₀.₅Ga₀.₅N (at Al182, which was bonded to four N), from the valence edge of GaN", "note": "In HSE06's charge +4, +3 and +2 a neighbouring N has moved into the vacant site and left its own, which makes another defect. So a level between such a charge and another joins two different defects. In HSE06 these atoms have left their sites in the clean stack, by up to 2.9 Å: in charge +2, N162. The energies and levels of such a charge include that rearrangement.", "HSE06": 7.04, "HISS": 6.58, "r²SCAN": 8.95}], "agreement": {"margin": 0.05, "all methods": {"on_each_member's_sign": {"agree": 2, "disagree": 0}, "on_each_pair's_order": {"agree": 1, "disagree": 0}}, "HISS against HSE06": {"on_each_member's_sign": {"agree": 2, "disagree": 0}, "on_each_pair's_order": {"agree": 1, "disagree": 0}, "mean_difference": -0.48, "mean_absolute_difference_as_percent_of_the_mean_size": 7.8, "mean_absolute_difference_in_changes_between_members_as_percent_of_their_mean_size": 2.3}, "r²SCAN against HSE06": {"on_each_member's_sign": {"agree": 2, "disagree": 0}, "on_each_pair's_order": {"agree": 1, "disagree": 0}, "mean_difference": 1.87, "mean_absolute_difference_as_percent_of_the_mean_size": 30.4, "mean_absolute_difference_in_changes_between_members_as_percent_of_their_mean_size": 4.5}}}, {"quantity": "the formation energy of charge +2, in eV, with atoms exchanged with their elements and the Fermi level at the valence edge that each member names", "methods_and_checks": ["Plane-wave PAW DFT, with waves that fade out about a cutoff of 510 eV and end at 561, the one k-point (¼, ¼, ¼) and 0.01 eV of Gaussian smearing. The meta-GGA r²SCAN and the screened hybrid HSE06 each relaxed all the atoms, at a fixed lattice. Each cell is a periodic stack of 200 to 350 atoms or so, and a charge's images are corrected for in a model of layered dielectrics. Each charge has the lowest form that a search found near that site with the charge kept at the defect. Where a level lies outside the stack's gap, one of its charges is only metastable, and may lie several eV over a form that gives its carrier to the bands. A layer's band edges are calculated apart, in the same functional on a k-mesh, and lined up by the potential at its inner atoms. They are the bulk material's, and lack a thin layer's confinement, though a monolayer's are those of the lone sheet. A crystal's have r²SCAN's shift from spin–orbit coupling, which nothing else has, and a glass's lie in the tails of its bands. Against 10 measured levels of dangling bonds at Si and SiC under SiO₂, HSE06 was 0.58 eV off on average (28% of the gap). That failed our check, as it did no better between like cases than predicting no change. On Si its +1/0 levels were on average 0.31 eV too low (28%), and its 0/−1 levels 0.13 eV too high (12%). On SiC those of a C adatom over a second-layer C, which may not be the measured centre, were 2.01 eV too high (62%). Against 46 measured levels of main-group defects in bulk crystals, placed in the middle of such stacks' channels, HSE06 gave a value for 43, and was 0.13 eV off on average (7% of the gap). That missed our marks, but beat predicting no change between like cases. Against 24 measured levels of transition metals placed likewise, HSE06 was 0.18 eV off on average (13% of the gap). That passed our check. Against 7 measured valence offsets of heterojunctions, HSE06 was 0.12 eV off on average (23% of their size). That missed our marks, but beat predicting no change between like cases. HSE06's isotropic hyperfine couplings were a median of 22% from 9 measured ones. That missed our marks, but beat predicting no change between like cases."], "members": [{"member": "25%: a vacancy of Ga, 1.6 Å into the Al₀.₂₅Ga₀.₇₅N from interface 1, the Ga face, (0001), of GaN under Al₀.₂₅Ga₀.₇₅N (at Ga182, which was bonded to four N), from the valence edge of GaN", "note": "In HSE06's charge +4, +3 and +2 a neighbouring N has moved into the vacant site and left its own, which makes another defect. So a level between such a charge and another joins two different defects.", "HSE06": 6.28, "HISS": 6.12, "r²SCAN": 7.5}, {"member": "50%: a vacancy of Al, 1.6 Å into the Al₀.₅Ga₀.₅N from interface 1, the Ga face, (0001), of GaN under Al₀.₅Ga₀.₅N (at Al182, which was bonded to four N), from the valence edge of GaN", "note": "In HSE06's charge +4, +3 and +2 a neighbouring N has moved into the vacant site and left its own, which makes another defect. So a level between such a charge and another joins two different defects. In HSE06 these atoms have left their sites in the clean stack, by up to 2.9 Å: in charge +2, N162. The energies and levels of such a charge include that rearrangement.", "HSE06": 8.06, "HISS": 7.95, "r²SCAN": 9.36}], "agreement": {"margin": 0.05, "all methods": {"on_each_member's_sign": {"agree": 2, "disagree": 0}, "on_each_pair's_order": {"agree": 1, "disagree": 0}}, "HISS against HSE06": {"on_each_member's_sign": {"agree": 2, "disagree": 0}, "on_each_pair's_order": {"agree": 1, "disagree": 0}, "mean_difference": -0.135, "mean_absolute_difference_as_percent_of_the_mean_size": 1.9, "mean_absolute_difference_in_changes_between_members_as_percent_of_their_mean_size": 2.8}, "r²SCAN against HSE06": {"on_each_member's_sign": {"agree": 2, "disagree": 0}, "on_each_pair's_order": {"agree": 1, "disagree": 0}, "mean_difference": 1.26, "mean_absolute_difference_as_percent_of_the_mean_size": 17.6, "mean_absolute_difference_in_changes_between_members_as_percent_of_their_mean_size": 4.5}}}, {"quantity": "the formation energy of charge +1, in eV, with atoms exchanged with their elements and the Fermi level at the valence edge that each member names", "methods_and_checks": ["Plane-wave PAW DFT, with waves that fade out about a cutoff of 510 eV and end at 561, the one k-point (¼, ¼, ¼) and 0.01 eV of Gaussian smearing. The meta-GGA r²SCAN and the screened hybrid HSE06 each relaxed all the atoms, at a fixed lattice. Each cell is a periodic stack of 200 to 350 atoms or so, and a charge's images are corrected for in a model of layered dielectrics. Each charge has the lowest form that a search found near that site with the charge kept at the defect. Where a level lies outside the stack's gap, one of its charges is only metastable, and may lie several eV over a form that gives its carrier to the bands. A layer's band edges are calculated apart, in the same functional on a k-mesh, and lined up by the potential at its inner atoms. They are the bulk material's, and lack a thin layer's confinement, though a monolayer's are those of the lone sheet. A crystal's have r²SCAN's shift from spin–orbit coupling, which nothing else has, and a glass's lie in the tails of its bands. Against 10 measured levels of dangling bonds at Si and SiC under SiO₂, HSE06 was 0.58 eV off on average (28% of the gap). That failed our check, as it did no better between like cases than predicting no change. On Si its +1/0 levels were on average 0.31 eV too low (28%), and its 0/−1 levels 0.13 eV too high (12%). On SiC those of a C adatom over a second-layer C, which may not be the measured centre, were 2.01 eV too high (62%). Against 46 measured levels of main-group defects in bulk crystals, placed in the middle of such stacks' channels, HSE06 gave a value for 43, and was 0.13 eV off on average (7% of the gap). That missed our marks, but beat predicting no change between like cases. Against 24 measured levels of transition metals placed likewise, HSE06 was 0.18 eV off on average (13% of the gap). That passed our check. Against 7 measured valence offsets of heterojunctions, HSE06 was 0.12 eV off on average (23% of their size). That missed our marks, but beat predicting no change between like cases. HSE06's isotropic hyperfine couplings were a median of 22% from 9 measured ones. That missed our marks, but beat predicting no change between like cases."], "members": [{"member": "25%: a vacancy of Ga, 1.6 Å into the Al₀.₂₅Ga₀.₇₅N from interface 1, the Ga face, (0001), of GaN under Al₀.₂₅Ga₀.₇₅N (at Ga182, which was bonded to four N), from the valence edge of GaN", "note": "In HSE06's charge +4, +3 and +2 a neighbouring N has moved into the vacant site and left its own, which makes another defect. So a level between such a charge and another joins two different defects.", "HSE06": 7.14, "HISS": 6.68, "r²SCAN": 7.4}, {"member": "50%: a vacancy of Al, 1.6 Å into the Al₀.₅Ga₀.₅N from interface 1, the Ga face, (0001), of GaN under Al₀.₅Ga₀.₅N (at Al182, which was bonded to four N), from the valence edge of GaN", "note": "In HSE06's charge +4, +3 and +2 a neighbouring N has moved into the vacant site and left its own, which makes another defect. So a level between such a charge and another joins two different defects. In HSE06 these atoms have left their sites in the clean stack, by up to 2.9 Å: in charge +2, N162. The energies and levels of such a charge include that rearrangement.", "HSE06": 8.95, "HISS": 8.57, "r²SCAN": 9.28}], "agreement": {"margin": 0.05, "all methods": {"on_each_member's_sign": {"agree": 2, "disagree": 0}, "on_each_pair's_order": {"agree": 1, "disagree": 0}}, "HISS against HSE06": {"on_each_member's_sign": {"agree": 2, "disagree": 0}, "on_each_pair's_order": {"agree": 1, "disagree": 0}, "mean_difference": -0.42, "mean_absolute_difference_as_percent_of_the_mean_size": 5.2, "mean_absolute_difference_in_changes_between_members_as_percent_of_their_mean_size": 4.4}, "r²SCAN against HSE06": {"on_each_member's_sign": {"agree": 2, "disagree": 0}, "on_each_pair's_order": {"agree": 1, "disagree": 0}, "mean_difference": 0.295, "mean_absolute_difference_as_percent_of_the_mean_size": 3.7, "mean_absolute_difference_in_changes_between_members_as_percent_of_their_mean_size": 3.9}}}, {"quantity": "the formation energy of charge 0, in eV, with atoms exchanged with their elements", "methods_and_checks": ["Plane-wave PAW DFT, with waves that fade out about a cutoff of 510 eV and end at 561, the one k-point (¼, ¼, ¼) and 0.01 eV of Gaussian smearing. The meta-GGA r²SCAN and the screened hybrid HSE06 each relaxed all the atoms, at a fixed lattice. Each cell is a periodic stack of 200 to 350 atoms or so, and a charge's images are corrected for in a model of layered dielectrics. Each charge has the lowest form that a search found near that site with the charge kept at the defect. Where a level lies outside the stack's gap, one of its charges is only metastable, and may lie several eV over a form that gives its carrier to the bands. A layer's band edges are calculated apart, in the same functional on a k-mesh, and lined up by the potential at its inner atoms. They are the bulk material's, and lack a thin layer's confinement, though a monolayer's are those of the lone sheet. A crystal's have r²SCAN's shift from spin–orbit coupling, which nothing else has, and a glass's lie in the tails of its bands. Against 10 measured levels of dangling bonds at Si and SiC under SiO₂, HSE06 was 0.58 eV off on average (28% of the gap). That failed our check, as it did no better between like cases than predicting no change. On Si its +1/0 levels were on average 0.31 eV too low (28%), and its 0/−1 levels 0.13 eV too high (12%). On SiC those of a C adatom over a second-layer C, which may not be the measured centre, were 2.01 eV too high (62%). Against 46 measured levels of main-group defects in bulk crystals, placed in the middle of such stacks' channels, HSE06 gave a value for 43, and was 0.13 eV off on average (7% of the gap). That missed our marks, but beat predicting no change between like cases. Against 24 measured levels of transition metals placed likewise, HSE06 was 0.18 eV off on average (13% of the gap). That passed our check. Against 7 measured valence offsets of heterojunctions, HSE06 was 0.12 eV off on average (23% of their size). That missed our marks, but beat predicting no change between like cases. HSE06's isotropic hyperfine couplings were a median of 22% from 9 measured ones. That missed our marks, but beat predicting no change between like cases."], "members": [{"member": "25%: a vacancy of Ga, 1.6 Å into the Al₀.₂₅Ga₀.₇₅N from interface 1, the Ga face, (0001), of GaN under Al₀.₂₅Ga₀.₇₅N (at Ga182, which was bonded to four N), from the valence edge of GaN", "note": "In HSE06's charge +4, +3 and +2 a neighbouring N has moved into the vacant site and left its own, which makes another defect. So a level between such a charge and another joins two different defects.", "HSE06": 7.82, "HISS": 8.1, "r²SCAN": 7.41}, {"member": "50%: a vacancy of Al, 1.6 Å into the Al₀.₅Ga₀.₅N from interface 1, the Ga face, (0001), of GaN under Al₀.₅Ga₀.₅N (at Al182, which was bonded to four N), from the valence edge of GaN", "note": "In HSE06's charge +4, +3 and +2 a neighbouring N has moved into the vacant site and left its own, which makes another defect. So a level between such a charge and another joins two different defects. In HSE06 these atoms have left their sites in the clean stack, by up to 2.9 Å: in charge +2, N162. The energies and levels of such a charge include that rearrangement.", "HSE06": 9.63, "HISS": 9.99, "r²SCAN": 9.29}], "agreement": {"margin": 0.05, "all methods": {"on_each_member's_sign": {"agree": 2, "disagree": 0}, "on_each_pair's_order": {"agree": 1, "disagree": 0}}, "HISS against HSE06": {"on_each_member's_sign": {"agree": 2, "disagree": 0}, "on_each_pair's_order": {"agree": 1, "disagree": 0}, "mean_difference": 0.32, "mean_absolute_difference_as_percent_of_the_mean_size": 3.7, "mean_absolute_difference_in_changes_between_members_as_percent_of_their_mean_size": 4.4}, "r²SCAN against HSE06": {"on_each_member's_sign": {"agree": 2, "disagree": 0}, "on_each_pair's_order": {"agree": 1, "disagree": 0}, "mean_difference": -0.375, "mean_absolute_difference_as_percent_of_the_mean_size": 4.3, "mean_absolute_difference_in_changes_between_members_as_percent_of_their_mean_size": 3.9}}}, {"quantity": "the formation energy of charge −1, in eV, with atoms exchanged with their elements and the Fermi level at the valence edge that each member names", "methods_and_checks": ["Plane-wave PAW DFT, with waves that fade out about a cutoff of 510 eV and end at 561, the one k-point (¼, ¼, ¼) and 0.01 eV of Gaussian smearing. The meta-GGA r²SCAN and the screened hybrid HSE06 each relaxed all the atoms, at a fixed lattice. Each cell is a periodic stack of 200 to 350 atoms or so, and a charge's images are corrected for in a model of layered dielectrics. Each charge has the lowest form that a search found near that site with the charge kept at the defect. Where a level lies outside the stack's gap, one of its charges is only metastable, and may lie several eV over a form that gives its carrier to the bands. A layer's band edges are calculated apart, in the same functional on a k-mesh, and lined up by the potential at its inner atoms. They are the bulk material's, and lack a thin layer's confinement, though a monolayer's are those of the lone sheet. A crystal's have r²SCAN's shift from spin–orbit coupling, which nothing else has, and a glass's lie in the tails of its bands. Against 10 measured levels of dangling bonds at Si and SiC under SiO₂, HSE06 was 0.58 eV off on average (28% of the gap). That failed our check, as it did no better between like cases than predicting no change. On Si its +1/0 levels were on average 0.31 eV too low (28%), and its 0/−1 levels 0.13 eV too high (12%). On SiC those of a C adatom over a second-layer C, which may not be the measured centre, were 2.01 eV too high (62%). Against 46 measured levels of main-group defects in bulk crystals, placed in the middle of such stacks' channels, HSE06 gave a value for 43, and was 0.13 eV off on average (7% of the gap). That missed our marks, but beat predicting no change between like cases. Against 24 measured levels of transition metals placed likewise, HSE06 was 0.18 eV off on average (13% of the gap). That passed our check. Against 7 measured valence offsets of heterojunctions, HSE06 was 0.12 eV off on average (23% of their size). That missed our marks, but beat predicting no change between like cases. HSE06's isotropic hyperfine couplings were a median of 22% from 9 measured ones. That missed our marks, but beat predicting no change between like cases."], "members": [{"member": "25%: a vacancy of Ga, 1.6 Å into the Al₀.₂₅Ga₀.₇₅N from interface 1, the Ga face, (0001), of GaN under Al₀.₂₅Ga₀.₇₅N (at Ga182, which was bonded to four N), from the valence edge of GaN", "note": "In HSE06's charge +4, +3 and +2 a neighbouring N has moved into the vacant site and left its own, which makes another defect. So a level between such a charge and another joins two different defects.", "HSE06": 9.21, "HISS": 9.76, "r²SCAN": 8.33}, {"member": "50%: a vacancy of Al, 1.6 Å into the Al₀.₅Ga₀.₅N from interface 1, the Ga face, (0001), of GaN under Al₀.₅Ga₀.₅N (at Al182, which was bonded to four N), from the valence edge of GaN", "note": "In HSE06's charge +4, +3 and +2 a neighbouring N has moved into the vacant site and left its own, which makes another defect. So a level between such a charge and another joins two different defects. In HSE06 these atoms have left their sites in the clean stack, by up to 2.9 Å: in charge +2, N162. The energies and levels of such a charge include that rearrangement.", "HSE06": 10.99, "HISS": 11.65, "r²SCAN": 10.19}], "agreement": {"margin": 0.05, "all methods": {"on_each_member's_sign": {"agree": 2, "disagree": 0}, "on_each_pair's_order": {"agree": 1, "disagree": 0}}, "HISS against HSE06": {"on_each_member's_sign": {"agree": 2, "disagree": 0}, "on_each_pair's_order": {"agree": 1, "disagree": 0}, "mean_difference": 0.605, "mean_absolute_difference_as_percent_of_the_mean_size": 6.0, "mean_absolute_difference_in_changes_between_members_as_percent_of_their_mean_size": 6.2}, "r²SCAN against HSE06": {"on_each_member's_sign": {"agree": 2, "disagree": 0}, "on_each_pair's_order": {"agree": 1, "disagree": 0}, "mean_difference": -0.84, "mean_absolute_difference_as_percent_of_the_mean_size": 8.3, "mean_absolute_difference_in_changes_between_members_as_percent_of_their_mean_size": 4.5}}}, {"quantity": "the formation energy of charge −2, in eV, with atoms exchanged with their elements and the Fermi level at the valence edge that each member names", "methods_and_checks": ["Plane-wave PAW DFT, with waves that fade out about a cutoff of 510 eV and end at 561, the one k-point (¼, ¼, ¼) and 0.01 eV of Gaussian smearing. The meta-GGA r²SCAN and the screened hybrid HSE06 each relaxed all the atoms, at a fixed lattice. Each cell is a periodic stack of 200 to 350 atoms or so, and a charge's images are corrected for in a model of layered dielectrics. Each charge has the lowest form that a search found near that site with the charge kept at the defect. Where a level lies outside the stack's gap, one of its charges is only metastable, and may lie several eV over a form that gives its carrier to the bands. A layer's band edges are calculated apart, in the same functional on a k-mesh, and lined up by the potential at its inner atoms. They are the bulk material's, and lack a thin layer's confinement, though a monolayer's are those of the lone sheet. A crystal's have r²SCAN's shift from spin–orbit coupling, which nothing else has, and a glass's lie in the tails of its bands. Against 10 measured levels of dangling bonds at Si and SiC under SiO₂, HSE06 was 0.58 eV off on average (28% of the gap). That failed our check, as it did no better between like cases than predicting no change. On Si its +1/0 levels were on average 0.31 eV too low (28%), and its 0/−1 levels 0.13 eV too high (12%). On SiC those of a C adatom over a second-layer C, which may not be the measured centre, were 2.01 eV too high (62%). Against 46 measured levels of main-group defects in bulk crystals, placed in the middle of such stacks' channels, HSE06 gave a value for 43, and was 0.13 eV off on average (7% of the gap). That missed our marks, but beat predicting no change between like cases. Against 24 measured levels of transition metals placed likewise, HSE06 was 0.18 eV off on average (13% of the gap). That passed our check. Against 7 measured valence offsets of heterojunctions, HSE06 was 0.12 eV off on average (23% of their size). That missed our marks, but beat predicting no change between like cases. HSE06's isotropic hyperfine couplings were a median of 22% from 9 measured ones. That missed our marks, but beat predicting no change between like cases."], "members": [{"member": "25%: a vacancy of Ga, 1.6 Å into the Al₀.₂₅Ga₀.₇₅N from interface 1, the Ga face, (0001), of GaN under Al₀.₂₅Ga₀.₇₅N (at Ga182, which was bonded to four N), from the valence edge of GaN", "note": "In HSE06's charge +4, +3 and +2 a neighbouring N has moved into the vacant site and left its own, which makes another defect. So a level between such a charge and another joins two different defects.", "HSE06": 10.94, "HISS": 11.94, "r²SCAN": 9.61}, {"member": "50%: a vacancy of Al, 1.6 Å into the Al₀.₅Ga₀.₅N from interface 1, the Ga face, (0001), of GaN under Al₀.₅Ga₀.₅N (at Al182, which was bonded to four N), from the valence edge of GaN", "note": "In HSE06's charge +4, +3 and +2 a neighbouring N has moved into the vacant site and left its own, which makes another defect. So a level between such a charge and another joins two different defects. In HSE06 these atoms have left their sites in the clean stack, by up to 2.9 Å: in charge +2, N162. The energies and levels of such a charge include that rearrangement.", "HSE06": 12.74, "HISS": 13.83, "r²SCAN": 11.5}], "agreement": {"margin": 0.05, "all methods": {"on_each_member's_sign": {"agree": 2, "disagree": 0}, "on_each_pair's_order": {"agree": 1, "disagree": 0}}, "HISS against HSE06": {"on_each_member's_sign": {"agree": 2, "disagree": 0}, "on_each_pair's_order": {"agree": 1, "disagree": 0}, "mean_difference": 1.04, "mean_absolute_difference_as_percent_of_the_mean_size": 8.8, "mean_absolute_difference_in_changes_between_members_as_percent_of_their_mean_size": 5.0}, "r²SCAN against HSE06": {"on_each_member's_sign": {"agree": 2, "disagree": 0}, "on_each_pair's_order": {"agree": 1, "disagree": 0}, "mean_difference": -1.29, "mean_absolute_difference_as_percent_of_the_mean_size": 10.9, "mean_absolute_difference_in_changes_between_members_as_percent_of_their_mean_size": 5.0}}}, {"quantity": "the formation energy of charge −3, in eV, with atoms exchanged with their elements and the Fermi level at the valence edge that each member names", "methods_and_checks": ["Plane-wave PAW DFT, with waves that fade out about a cutoff of 510 eV and end at 561, the one k-point (¼, ¼, ¼) and 0.01 eV of Gaussian smearing. The meta-GGA r²SCAN and the screened hybrid HSE06 each relaxed all the atoms, at a fixed lattice. Each cell is a periodic stack of 200 to 350 atoms or so, and a charge's images are corrected for in a model of layered dielectrics. Each charge has the lowest form that a search found near that site with the charge kept at the defect. Where a level lies outside the stack's gap, one of its charges is only metastable, and may lie several eV over a form that gives its carrier to the bands. A layer's band edges are calculated apart, in the same functional on a k-mesh, and lined up by the potential at its inner atoms. They are the bulk material's, and lack a thin layer's confinement, though a monolayer's are those of the lone sheet. A crystal's have r²SCAN's shift from spin–orbit coupling, which nothing else has, and a glass's lie in the tails of its bands. Against 10 measured levels of dangling bonds at Si and SiC under SiO₂, HSE06 was 0.58 eV off on average (28% of the gap). That failed our check, as it did no better between like cases than predicting no change. On Si its +1/0 levels were on average 0.31 eV too low (28%), and its 0/−1 levels 0.13 eV too high (12%). On SiC those of a C adatom over a second-layer C, which may not be the measured centre, were 2.01 eV too high (62%). Against 46 measured levels of main-group defects in bulk crystals, placed in the middle of such stacks' channels, HSE06 gave a value for 43, and was 0.13 eV off on average (7% of the gap). That missed our marks, but beat predicting no change between like cases. Against 24 measured levels of transition metals placed likewise, HSE06 was 0.18 eV off on average (13% of the gap). That passed our check. Against 7 measured valence offsets of heterojunctions, HSE06 was 0.12 eV off on average (23% of their size). That missed our marks, but beat predicting no change between like cases. HSE06's isotropic hyperfine couplings were a median of 22% from 9 measured ones. That missed our marks, but beat predicting no change between like cases."], "members": [{"member": "25%: a vacancy of Ga, 1.6 Å into the Al₀.₂₅Ga₀.₇₅N from interface 1, the Ga face, (0001), of GaN under Al₀.₂₅Ga₀.₇₅N (at Ga182, which was bonded to four N), from the valence edge of GaN", "note": "In HSE06's charge +4, +3 and +2 a neighbouring N has moved into the vacant site and left its own, which makes another defect. So a level between such a charge and another joins two different defects.", "HSE06": 13.16, "HISS": 14.65, "r²SCAN": 11.35}, {"member": "50%: a vacancy of Al, 1.6 Å into the Al₀.₅Ga₀.₅N from interface 1, the Ga face, (0001), of GaN under Al₀.₅Ga₀.₅N (at Al182, which was bonded to four N), from the valence edge of GaN", "note": "In HSE06's charge +4, +3 and +2 a neighbouring N has moved into the vacant site and left its own, which makes another defect. So a level between such a charge and another joins two different defects. In HSE06 these atoms have left their sites in the clean stack, by up to 2.9 Å: in charge +2, N162. The energies and levels of such a charge include that rearrangement.", "HSE06": 14.86, "HISS": 16.45, "r²SCAN": 13.14}], "agreement": {"margin": 0.05, "all methods": {"on_each_member's_sign": {"agree": 2, "disagree": 0}, "on_each_pair's_order": {"agree": 1, "disagree": 0}}, "HISS against HSE06": {"on_each_member's_sign": {"agree": 2, "disagree": 0}, "on_each_pair's_order": {"agree": 1, "disagree": 0}, "mean_difference": 1.54, "mean_absolute_difference_as_percent_of_the_mean_size": 11.0, "mean_absolute_difference_in_changes_between_members_as_percent_of_their_mean_size": 5.9}, "r²SCAN against HSE06": {"on_each_member's_sign": {"agree": 2, "disagree": 0}, "on_each_pair's_order": {"agree": 1, "disagree": 0}, "mean_difference": -1.76, "mean_absolute_difference_as_percent_of_the_mean_size": 12.6, "mean_absolute_difference_in_changes_between_members_as_percent_of_their_mean_size": 5.3}}}]}